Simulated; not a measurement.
{"formula": "LiAsTeO6", "space_group": "P-31c", "property": "band gap", "method": {"name": "HSE06, without phonons or spin–orbit coupling, but for the values that name the coupling", "program": "dft", "known_error": "In our tests on crystals other than halides to which it gave 4 to 6 eV, HSE06 missed 14 measured band gaps by 0.4 eV on average, nearly always too narrow, and 28 edges of absorption by as much, either way."}, "notes": ["HSE06's band edges were sought on its k-mesh, at points where the ground state's bands lie at or near their edges, and where its own levels pointed to a narrower gap. So a place that symmetry doesn't fix is usually taken from those bands, and is only rough.", "The change that spin–orbit coupling makes to the gap is from HSE06 made self-consistent with it.", "Coordinates of k are in the reciprocal axes of the conventional cell."], "structure": {"cell": {"a": 4.957, "c": 9.433}, "sites": [["Li", "2b", 0, 0, 0], ["As", "2c", "1/3", "2/3", 0.25], ["Te", "2d", "2/3", "1/3", 0.25], ["O", "12i", 0.0137, 0.3744, 0.1395]], "relaxed_in": "r²SCAN", "starting_structure": "a calculated one from the Alexandria database"}, "values": {"band_gap_eV": 4.7, "gap_type": "indirect", "valence_top_at": "near k = (0.67, −0.33, 0.42)", "conduction_bottom_at": "Γ", "least_direct_gap_eV": 4.91, "least_direct_gap_at": "Γ", "band_gap_with_spin_orbit_eV": 4.7, "least_direct_gap_with_spin_orbit_eV": 4.91}, "ground_state": {"method": "r²SCAN", "program": "dft", "energy_above_hull_meV_per_atom": 0, "band_gap_eV": 3.49, "band_gap_with_spin_orbit_eV": 3.49, "magnetic_order": "none"}, "run_times": {"this_property": ["HSE06 single point with band energies (18 atoms, 32 k-points, bands at 1 k-point): 12 s on 16 vCPUs (AMD EPYC).", "HSE06+SOC single point with band energies (18 atoms, 32 k-points, bands at 1 k-point): 1.9 min on 16 vCPUs (Intel Xeon Platinum 8488C).", "Together these used 33 vCPU-minutes."]}}